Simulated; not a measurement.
{"formula": "CrSbO4", "space_group": "Cmmm", "property": "electric field gradients and quadrupole couplings", "method": {"name": "r²SCAN+U (U = 1 eV on Cr)", "program": "our DFT code", "known_error": "In our tests on 74 crystals, none a known magnet or with a U, 83 quadrupole couplings lay typically 10% from the measured ones, but small ones can be far off, and in four salts with nearly degenerate d orbitals Fe's Mössbauer splittings were mostly 1.6 to 3 times too large."}, "notes": ["The gradients are for atoms at rest. Vzz is the tensor's principal value of largest size. A coupling is the size of eQVzz/h, for the isotope's tabulated quadrupole moment Q (Stone, IAEA, INDC(NDS)-0833, 2021). A site's number counts its element's sites in the structure's order.", "Spin–orbit coupling is left out, which can move the gradients at and beside Sb. In our tests it moved some heavy elements' by next to nothing, and Bi's in Bi₂Se₃ by over half.", "The gradients are those of the magnetic state, whose order, uneven filling of the orbitals or slight distortion can give a site a gradient or an asymmetry that the structure's symmetry forbids. Where it makes a site's atoms differ, the largest is given. An NQR line leaves out the hyperfine field of that order, which would split it.", "The remaining notes are on the crystal's structure and ground state.", "In our tests on oxides, the gap in r²SCAN with a U missed measured ones by 0.5 eV on average, and was about as often too wide as too narrow.", "r²SCAN+U can choose the wrong magnetic order, or give one to a crystal that really has none."], "caution": "Some of these results are doubtful; see the notes after them.", "values": {"sites": {"Cr": {"Vzz_1e21_V_per_m2": -1.8, "asymmetry": 0.1, "isotope": "53Cr", "quadrupole_coupling_size_MHz": 6.51, "highest_NQR_line_MHz": 3.26}, "Sb": {"Vzz_1e21_V_per_m2": -11.0, "asymmetry": 0.91, "Vzz_axis": "along a (towards a neighbouring O)", "isotope": "121Sb", "quadrupole_coupling_size_MHz": 144, "highest_NQR_line_MHz": 38.7}, "O1": {"Vzz_1e21_V_per_m2": -9.86, "asymmetry": 0.95, "isotope": "17O", "quadrupole_coupling_size_MHz": 6.1, "highest_NQR_line_MHz": 1.63}, "O2": {"Vzz_1e21_V_per_m2": -12.0, "asymmetry": 0.35, "isotope": "17O", "quadrupole_coupling_size_MHz": 7.46, "highest_NQR_line_MHz": 2.19}}}, "structure": {"cell": {"a": 6.391, "b": 6.563, "c": 3.09}, "sites": [["Cr", "2a", 0, 0, 0], ["Sb", "2c", 0.5, 0, 0.5], ["O", "4h", 0.1948, 0, 0.5], ["O", "4i", 0, 0.3049, 0]], "relaxed_in": "r²SCAN+U (U = 1 eV on Cr)", "starting_structure": "a calculated one from the Materials Project"}, "ground_state": {"method": "r²SCAN+U", "program": "our DFT code", "energy_above_hull_meV_per_atom": 10, "magnetic_order": "antiferromagnetic"}, "repeats": [{"of": "a calculation of field gradients", "report": ["Electric field gradients at Sb, by VASP in r²SCAN+U, for the crystal at rest. Vzz is the tensor's principal value of largest size, in 10²¹ V/m², and η its asymmetry. C_Q is the size of eQVzz/h, for ¹²¹Sb, which has spin 5/2 and Q = −543 mb. Every atom is held where it was in our DFT code's calculation of the field gradients.", "Sb: Vzz = ±9.77 and η = 1.00, so ¹²¹Sb has C_Q = 128 MHz and its highest NQR line at 34.0 MHz.", "Vzz at other sites: Cr −1.89, O1 −9.87 (with η = 0.97, so of unsure sign), O2 −12.2.", "Spin–orbit coupling is left out, which can move the gradients at and beside Sb.", "In our tests in r²SCAN, gradients of over 10²¹ V/m² differed between the two codes by 2.5% in the median, and by 14% or more at one site in ten.", "The number of sites follows from the structure, which the repeat holds, so it isn't checked."], "run_times": {"this_calculation": ["Our DFT code, r²SCAN+U single point (12 atoms, 72 k-points, spin-polarised): 10 s on 4 vCPUs (AMD EPYC).", "Our DFT code, r²SCAN+U single point (12 atoms, 288 k-points, spin-polarised): 11 s on 16 vCPUs (AMD EPYC)."]}}], "notes_on_the_results": {"notes": ["By Löwdin's projections, Sb's p orbital along the axis of Vzz holds 0.60 electrons, and the two across it 0.57 each on average. These counts move charge from anions to cations, so they compare only between sites with like neighbours, and to about 0.03 electron. In our tests an imbalance of under 0.2 electron followed the gradient poorly.", "Where the asymmetry is near 1, Vzz's sign and axis say little.", "The remaining notes are on the crystal's structure and ground state.", "The crystal lies 10 meV per atom above another structure of this formula, one built by analogy with a form of VSbO₄, in space group I4_1md."]}, "run_times": {"this_property": ["Our DFT code, r²SCAN+U single point with electric field gradients (12 atoms, 288 k-points, spin-polarised): 14 s on 16 vCPUs (AMD EPYC).", "Our DFT code, r²SCAN+U single point (12 atoms, 288 k-points, spin-polarised): 13 s on 16 vCPUs (AMD EPYC).", "Together these used 7.2 vCPU-minutes."]}}